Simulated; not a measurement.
{"formula": "RbNaYF5", "space_group": "C2/c", "property": "effective masses", "method": {"name": "r²SCAN without spin–orbit coupling or phonons, as the bare bands' conductivity masses, averaged over each edge's carriers at 300 K", "program": "The DFT code and BoltzTraP2 26.3.1", "known_error": "We have no test on bands as narrow as its holes', whose masses depend strongly on the functional, and whose real carriers often hop as small polarons, while in our tests the electrons' masses of 12 semiconductors were 8% off HSE06's."}, "notes": ["A carrier's mass is the harmonic mean over directions.", "The distance to the next band is the least at one k-point, among the states within 0.1 eV of the edge.", "Values are capped at 50 mₑ. A heavier mass is only rough, and the interpolation's noise can make it far too light.", "The remaining notes are on the crystal's structure and ground state.", "The gap of a halide in r²SCAN is typically 25 to 35% too narrow, by our tests."], "structure": {"cell": {"a": 7.573, "b": 10.644, "c": 8.369, "beta": 112.04}, "sites": [["Rb", "4e", 0, 0.3335, 0.25], ["Na", "4e", 0, 0.6836, 0.25], ["Y", "4a", 0, 0, 0], ["F", "4e", 0, 0.0632, 0.25], ["F", "8f", 0.0921, 0.1885, 0.592], ["F", "8f", 0.2044, 0.4475, 0.9204]], "relaxed_in": "r²SCAN", "starting_structure": "a calculated one from the Alexandria database"}, "values": {"electron_mass_mₑ": 0.61, "electron_masses_by_direction_mₑ": {"at 7° from [10−1]": 0.58, "along b": 0.62, "at 14° from [101]": 0.63}, "electron_density_of_states_mass_mₑ": 0.61, "effective_density_of_conduction_states_at_300_K_per_cm3": 1.2e+19, "conduction_bottom_at": "Γ", "distance_to_the_next_conduction_band_eV": 1.84, "hole_mass_mₑ": 27, "hole_masses_by_direction_mₑ": {"along b": 15, "at 7° from a": 25, "at 7° from the normal to the ab plane": "over 50"}, "hole_density_of_states_mass_mₑ": 27, "effective_density_of_valence_states_at_300_K_per_cm3": 3.6e+21, "valence_top_at": "Γ", "distance_to_the_next_valence_band_eV": 0.0}, "ground_state": {"method": "r²SCAN", "program": "dft", "energy_above_hull_meV_per_atom": 74, "magnetic_order": "none"}, "notes_on_the_results": {"notes": ["Holes, whose edge lies at Γ: 15.2 mₑ along b, 25.0 at 7° from a and 210 at 7° from the normal to the ab plane, with a harmonic mean of 27.2. Their density-of-states mass, with all bands and valleys, is 27.3 mₑ. At the edge's own wavevector, the next band lies 0.05 eV lower. Among the states within 0.1 eV of the edge, that vertical distance falls to zero."]}, "run_times": {"this_property": ["r²SCAN single point with band energies, 5 runs (16 atoms, 30 k-points): from 9 s (bands at 55 k-points) to 36 s (bands at 320 k-points) on 16 vCPUs (Intel Xeon), summing to 1.8 min.", "BoltzTraP2, band interpolation and Boltzmann transport (16 atoms, 17 bands, 468 irreducible k-points): 9 s on 4 vCPUs (AMD EPYC).", "Together these used 30 vCPU-minutes."]}}